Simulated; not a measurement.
{"formula": "LaIrSi", "space_group": "P4/nmm", "property": "effective masses", "method": {"name": "r²SCAN without spin–orbit coupling or phonons, as the bare bands' conductivity masses, averaged over each edge's carriers at 300 K", "program": "The DFT code and BoltzTraP2 26.3.1"}, "notes": ["A carrier's mass is the harmonic mean over directions.", "The distance to the next band is the least at one k-point, among the states within 0.1 eV of the edge.", "Spin–orbit coupling on its heavy atoms can change the masses markedly.", "Coordinates of k are in the reciprocal axes of the conventional cell.", "The remaining notes are on the crystal's structure and ground state.", "In an intermetallic compound, boride, carbide or silicide of a transition metal, the gap in r²SCAN can be too wide as well as too narrow."], "caution": "Some of these results are doubtful; see the notes after them.", "structure": {"origin_choice": 2, "cell": {"a": 4.091, "c": 7.919}, "sites": [["La", "2c", 0.25, 0.25, 0.3108], ["Ir", "2a", 0.75, 0.25, 0], ["Si", "2c", 0.25, 0.25, 0.8335]], "relaxed_in": "r²SCAN", "starting_structure": "a calculated one from the Alexandria database"}, "values": {"electron_mass_mₑ": 0.52, "electron_masses_by_direction_mₑ": {"in the ab plane": 0.61, "along c": 0.39}, "electron_density_of_states_mass_mₑ": 2.6, "effective_density_of_conduction_states_at_300_K_per_cm3": 1.1e+20, "conduction_bottom_at": "near k = (0.43, 0.18, 0.5)", "distance_to_the_next_conduction_band_eV": 0.0, "hole_mass_mₑ": 0.9, "hole_masses_by_direction_mₑ": {"in the ab plane": 1.5, "along c": 0.5}, "hole_density_of_states_mass_mₑ": 3.1, "effective_density_of_valence_states_at_300_K_per_cm3": 1.4e+20, "valence_top_at": "near k = (0.18, 0.02, 0.5)", "distance_to_the_next_valence_band_eV": 0.59}, "ground_state": {"method": "r²SCAN", "program": "dft", "energy_above_hull_meV_per_atom": 81, "magnetic_order": "none"}, "notes_on_the_results": {"notes": ["HSE06 puts the conduction bottom near k = (0.28, 0.28, 0), so the electrons' masses may differ from these.", "HSE06 puts the valence top near k = (0.25, 0, 0.5), so the holes' masses may differ from these.", "The gap of these bands, 0.17 eV, is well under HSE06's with spin–orbit coupling, 0.50, so their edges may be other states than the real ones, or have other shapes.", "The remaining notes are on the crystal's structure and ground state.", "The crystal lies 81 meV per atom above another structure of this formula, a measured one (COD 2107015) in space group P2_13."], "on_the_method": {"known_error": "These bands' gap is far from HSE06's, which our tests don't cover, and a light band's mass can then be off by a factor of two or more."}}, "run_times": {"this_property": ["r²SCAN single point with band energies, 5 runs (6 atoms, 192 k-points): from 6 s (bands at 2 k-points) to 13 s (bands at 261 k-points) on 4 vCPUs (Intel Xeon), summing to 49 s.", "r²SCAN single point with band energies, 2 runs (6 atoms, 192 k-points, bands at 320 k-points): 6 to 9 s each on 16 vCPUs.", "BoltzTraP2, band interpolation and Boltzmann transport (6 atoms, 6 bands, 797 irreducible k-points): 26 s on 4 vCPUs (Intel Xeon).", "Together these used 9.0 vCPU-minutes."]}}